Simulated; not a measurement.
{"formula": "CsPbPS4", "space_group": "Pnma", "property": "band gap", "method": {"name": "HSE06, without phonons or spin–orbit coupling, but for the values that name the coupling", "program": "dft", "known_error": "In our tests on 56 compounds of Tl, Pb or Bi, HSE06 without spin–orbit coupling missed the measured gap by 0.5 eV on average, and was usually too wide."}, "notes": ["HSE06's band edges were sought on its k-mesh, at points where the ground state's bands lie at or near their edges, and where its own levels pointed to a narrower gap. So a place that symmetry doesn't fix is usually taken from those bands, and is only rough.", "The change that spin–orbit coupling makes to the gap is from HSE06 made self-consistent with it.", "In our tests on 16 gaps under 4 eV, HSE06 with the coupling was 0.2 eV narrower than measured on average, and it can be 1 eV narrower in an ionic crystal.", "Coordinates of k are in the reciprocal axes of the conventional cell."], "values": {"band_gap_eV": 3.2, "gap_type": "indirect", "valence_top_at": "near k = (0, 0.23, 0.5)", "conduction_bottom_at": "zone-boundary point k = (0, 0, 0.5)", "least_direct_gap_eV": 3.28, "least_direct_gap_at": "zone-boundary point k = (0, 0, 0.5)", "band_gap_with_spin_orbit_eV": 2.95, "least_direct_gap_with_spin_orbit_eV": 3.0}, "structure": {"cell": {"a": 17.941, "b": 6.77, "c": 6.357}, "sites": [["Cs", "4c", 0.2066, 0.25, 0.0453], ["Pb", "4c", 0.484, 0.25, 0.7907], ["P", "4c", 0.4057, 0.25, 0.2815], ["S", "4c", 0.0181, 0.25, 0.1544], ["S", "4c", 0.3439, 0.25, 0.5492], ["S", "8d", 0.1169, 0.5055, 0.6028]], "relaxed_in": "r²SCAN+rVV10", "starting_structure": "a measured one from the Crystallography Open Database"}, "ground_state": {"method": "r²SCAN+rVV10", "program": "dft", "energy_above_hull_meV_per_atom": 0, "band_gap_eV": 2.69, "band_gap_with_spin_orbit_eV": 2.47, "magnetic_order": "none"}, "notes_on_the_results": {"notes": ["At their nearest, the two edges' k-points lie 0.22 Å⁻¹ apart."]}, "run_times": {"this_property": ["HSE06 single point with band energies (28 atoms, 18 k-points, bands at 7 k-points): 43 s on 32 vCPUs (AMD EPYC).", "HSE06 single point with band energies (28 atoms, 9 k-points, bands at 4 k-points): 29 s on 16 vCPUs (AMD EPYC).", "HSE06+SOC single point with band energies (28 atoms, 9 k-points, bands at 4 k-points): 8.9 min on 8 vCPUs (AMD EPYC).", "Together these used 1.7 vCPU-hours."]}}